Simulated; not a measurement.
{"formula": "Ca3Cu3Ga8", "space_group": "Immm", "property": "optical response and colour of a metal", "method": {"name": "r²SCAN", "program": "dft", "known_error": "In our tests on 21 metals, its reflectance near 633 nm missed the measured one by 4 percentage points in the median, but by 19 to 28 in copper, TiN and AuAl₂, and in an earlier test by 38 in VN."}, "notes": ["The spectrum is that of independent particles, without local fields or spin–orbit coupling. The free electrons' damping isn't calculated, but taken as 0.1 eV. The transitions between bands are smeared by 0.1 eV, and their lifetimes, which would smooth peaks and dips, are left out.", "A reflectance is a flat surface's at normal incidence, and the colour is that of its mirror reflection in daylight. They and ε are means over polarisations. The film is free-standing and has that mean ε, and the sunlight is AM1.5G. The sphere is far smaller than the wavelength, and a value for a range is a mean over photon energy. The dip is the lowest clear local minimum from 390 to 750 nm, and its place is only rough.", "r²SCAN puts the filled d bands of Cu too high, so any transitions from them begin too low, in a true metal by some tenths of an eV.", "The lowest plasmon is taken as the first energy at which ε₁ rises through zero with an ε₂ under 2, or under 5 if that zero is sharp. The strongest peak of energy loss can lie far higher. Over 8 eV ε₁ often grazes zero, so the plasmon can be many eV wide, and another zero could have counted. Its energy hasn't been tested against measurement."], "values": {"unscreened_plasma_energy_of_free_electrons_eV": 4.33, "least_unscreened_plasma_energy_over_polarisations_eV": 3.93, "polarisation_of_plasmon_and_onset": "along a", "lowest_plasmon_eV": 13.72, "interband_onset_eV": null, "reflectance_percent": {"450 nm": 59, "550 nm": 59, "633 nm": 58, "650 nm": 59}, "permittivity_at_633_nm": {"ε1": -1.2, "ε2": 24}, "dip_in_reflectance": {"wavelength_nm": 620, "reflectance_percent": 58}, "interband_ε2": {"0.5 eV": 33, "0.75 eV": 26, "1 eV": 38, "1.25 eV": 44, "1.5 eV": 32, "2 eV": 24, "3 eV": 17, "5 eV": 5.9}, "plasmonic_quality_−ε1/ε2_at_633_nm": 0.05, "colour_CIELAB": {"L*": 81, "a*": -1, "b*": 1, "C*": 2}, "sunlight_absorbed_by_an_opaque_piece_percent": 39, "daylight_through_a_10_nm_film_percent": 18, "width_of_hyperbolic_range_eV": 0.0, "absorption_of_a_small_sphere_in_water_um2_per_um3": {"400 to 700 nm": 12, "700 to 1350 nm": 4.0}, "mean_interband_ε2_from_800_to_2500_nm": 35}, "structure": {"cell": {"a": 4.216, "b": 9.665, "c": 12.228}, "sites": [["Ca", "2a", 0, 0, 0], ["Ca", "4i", 0, 0, 0.3061], ["Cu", "2d", 0.5, 0, 0.5], ["Cu", "4h", 0, 0.198, 0.5], ["Ga", "8l", 0, 0.2879, 0.1261], ["Ga", "8l", 0, 0.3629, 0.3396]], "relaxed_in": "r²SCAN", "starting_structure": "a calculated one from the Alexandria database"}, "ground_state": {"method": "r²SCAN", "program": "dft", "energy_above_hull_meV_per_atom": 20, "magnetic_order": "none"}, "notes_on_the_results": {"notes": ["The free electrons' plasma energy is 4.33 eV (4.6 along a, 3.9 along b and 4.4 along c). The plasmon is given for light polarised along a, where the crystal conducts best. That polarisation's ε₁ first rises through zero at 0.86 eV, but with an ε₂ of 22 that is too damped to count as a plasmon. The lowest zero that is sharp, or has little loss, is the plasmon at 13.72 eV.", "Up to 8 eV, the mean ε₂ of the transitions between bands has a local peak of 45 at 1.2 eV. For light polarised along a, the ε₂ of the transitions between bands is already over 1 at 0.3 eV, the lowest energy that is looked at, so no onset is given. A clear window, in which it stays under 1 just above the plasmon, is looked for only where the plasmon lies under 5 eV.", "At 633 nm, by axis, ε is 5.6 + 23i along a, −4.8 + 28i along b and −4.4 + 23i along c. Depending on the polarisation, it reflects 52% along a, 62% along b and 60% along c, a contrast of 10 points.", "The absorption of a small sphere of it in water has no strong, clear peak between 0.5 and 5 eV, but rises to 91 μm² per μm³ by 5 eV. The sphere's plasmon needs ε₁ near −3.5 and a small ε₂.", "From 1.26 eV to 2.34 eV, ε₁ is negative for one polarisation and positive for another, and that is the widest of several such stretches. But to count as hyperbolic it has to be larger in size than ε₂ in both, and no such range is 0.05 eV wide. Within that stretch it comes nearest at 2.07 eV, where ε is 6.7 + 25i along a, −6.8 + 25i along b and −3.0 + 24i along c."]}, "run_times": {"this_property": ["r²SCAN single point with independent-particle optics (14 atoms, 288 k-points, 144-point k-mesh for the optics, 186 bands, k·p interpolation between the k-points): 2.5 min on 4 vCPUs (AMD EPYC)."]}}